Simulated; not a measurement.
{"formula": "Sr4IrZn", "space_group": "C2/c", "property": "orbital make-up of the electronic states", "method": {"name": "r²SCAN, with Löwdin's projections of the states", "program": "our DFT code", "known_error": "In our tests on 61 crystals, our DFT code and VASP agreed within 0.05 eV on a centre and 1 point on a share nine times in ten, but another choice of orbitals often changes a share by 10 to 60% of itself, and typically moves a centre by 0.1 eV, or by 0.3 for an early metal's d and 0.7 for a metal's p."}, "notes": ["Our DFT code projects the states on free atoms' orbitals, made orthogonal by Löwdin's method, and our own script averages over energy, so counts and shares are approximate.", "A shell's centre is the mean energy of the middle 80% of its filled states, over all its element's atoms, and its marks are the means around their 10% and 90% points. Its count includes its share of the bonds, so a formally empty shell has one too.", "In our tests against measurement (in arXiv:1505.05245 and arXiv:2007.11150), r²SCAN put the d states of Zn and Cd 1.6 to 3.2 eV too high.", "Energies are from the Fermi level, and states are counted down to −12 eV, or −17 for Zn 3d. A shell may have gaps between its marks, so its centre is a mean and needn't be a level. Weight in a distant band can pull a mark far out, and the centre too.", "Densities of states are of both spins, and are converged to about 5%, except beside narrow peaks and in dips. Those at the Fermi level are averaged over about 0.1 eV, so beside a steep edge they take in its tail.", "The rest of the states lies in shells that aren't named, such as most elements' outer s, or in no orbital, as between the atoms. Most metals' empty p shells aren't projected on, so their neighbours' counts and shares take in part of that weight.", "The empty d shell of Sr is projected on for the shares, and not for the counts.", "The d shell of Sr is wide enough to take in part of the neighbours' states, so its weight at the Fermi level can be too high.", "These states are calculated without spin–orbit coupling, which would split Ir 5d."], "structure": {"cell": {"a": 9.885, "b": 14.449, "c": 6.907, "beta": 121.22}, "sites": [["Sr", "8f", 0.1143, 0.1676, 0.0833], ["Sr", "8f", 0.2143, 0.4372, 0.2906], ["Ir", "4e", 0, 0.0005, 0.25], ["Zn", "4e", 0, 0.6358, 0.25]], "relaxed_in": "r²SCAN", "starting_structure": "a guess, made by putting other elements into a known structure and scaling its cell"}, "values": {"filled_shells": {"Ir 5d": {"electrons_per_atom": 8.8, "centre_eV": -1.89, "lower_mark_eV": -2.3, "upper_mark_eV": -1.2}, "Zn 3d": {"electrons_per_atom": 10.0, "centre_eV": -7.28, "lower_mark_eV": -7.3, "upper_mark_eV": -7.2}}, "states_at_the_fermi_level_per_eV_per_atom": 0.61, "mean_states_per_eV_per_atom_in_ranges_from_the_fermi_level": {"−1.5 to 0 eV": 0.69, "−0.3 to 0 eV": 0.61, "0 to 0.3 eV": 0.59, "0 to 1.5 eV": 0.91}, "shares_at_the_fermi_level_percent": {"Sr 4d": 61, "Ir 5d": 6, "the rest": 32}, "states_at_the_fermi_level_per_eV_per_atom_of_its_element": {"Sr 4d": 0.56, "Ir 5d": 0.24, "Zn 3d": 0.003}}, "ground_state": {"method": "r²SCAN", "program": "our DFT code", "energy_above_hull_meV_per_atom": 86, "magnetic_order": "none"}, "notes_on_the_results": {"notes": ["Within 1.5 eV of the Fermi level the density of states, per eV and atom and averaged over about 0.1 eV, is highest (1.23) at −1.25 eV. It stays above half of that from −2.43 to −0.93 eV, which reaches beyond those 1.5 eV. Within 1.5 eV of the Fermi level it is lowest (0.50) at −0.60 eV."]}, "run_times": {"this_property": ["Our DFT code, r²SCAN single point with density of states, 2 runs (12 atoms, 6×6×6 k-mesh, 11×11×11 k-mesh for the density of states): 93 s to 1.7 min each on 16 vCPUs (AMD EPYC).", "Of these, the runs added for the analysis of the shells (methods run: r²SCAN) used 27 vCPU-minutes.", "Of these, the runs added for the analysis of the Fermi level (methods run: r²SCAN) used 25 vCPU-minutes.", "A calculation may also rest on runs that weren't added for it."]}}